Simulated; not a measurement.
{"material": "amorphous SiO₂/largely crystalline HfO₂ with an oxide layer of Lu", "family": "dipole layers between amorphous silica and largely crystalline hafnia", "design": {"dopant": "Lu", "codopant": null, "share": 50}, "added_cations_1e14_per_cm2": {"Lu": 7.26}, "method": "Learned potentials made this structure. NEP89 quenched the two films, and PET-MAD relaxed them, and then, with every mass set to 25 u, melted the middle of the stack at 5000 K, held it at 3200 K for 4.5 ps, cooled it to 1400 K in 9 ps and then to 100 K, and relaxed it. r²SCAN at 500 eV (PAW, Γ point, dipole correction) then relaxed it for up to 12 steps, towards 0.12 eV/Å. Atoms tagged 0 stayed where the potentials put them, and those tagged 2 moved as one body. The undoped stacks' and crystalline oxides' values were calculated beforehand in the DFT code, with the same PAW files. A threshold shift is the vacuum step of a blank, which is the same stack with a layer of HfO₂, less this stack's.", "check_against_measurements": "This method missed its check: for six elements, differences between mean shifts were 0.32 V off, where 0.25 was allowed and predicting no change gives 0.44. That supports a large change's direction, and not its size. The other quantities are unchecked. No measured shift was compared for Lu.", "limits": "There is no silicon channel, gate metal or fixed charge, and the layer was put at the interface by hand. The potentials have no explicit long-range electrostatics. PET-MAD's energies favour large dipoles more than r²SCAN's do, so it probably exaggerates differences between layers. The slab's free faces can set its gap. The melt's height is fixed by an assumed volume for each oxide, which the added thickness mostly repeats.", "note": "This is one small glass. Its step scatters from glass to glass by 0.6 to 1.2 V, depending on the layer, so only the mean of many is a prediction. A state's shares are as the DFT code divides it among the atoms, and another division would give other shares.", "zero_of_the_shifts": "The blank only adds HfO₂ to HfO₂, which should shift nothing, yet its vacuum step lies 0.26 ± 0.05 V from that of the stack with no layer, for an unknown cause. So the zero of these shifts is unsure by about that much, and those from the blank were mostly more negative than the measured ones. This layer's mean shift is negative from the blank and positive from the stack with no layer, so the calculation doesn't show which way it moves a threshold.", "threshold_shift_of_all_cells_V": {"mean": -0.252, "standard_error": 0.076, "cells": 128, "mean_from_the_stack_with_no_layer": 0.013}, "r2SCAN": {"vacuum_step_hafnia_less_silica_eV": -1.484, "slab_gap_eV": 4.201, "highest_filled_state_shares": {"Si": 0.01, "O": 0.88, "Hf": 0.01, "Lu": 0.1}, "lowest_empty_state_shares": {"Si": 0.0, "O": 0.39, "Hf": 0.6, "Lu": 0.0}, "threshold_shift_V": -0.538, "largest_force_left_eV_per_angstrom": 1.139, "dopants": {"Lu": {"effective_coordination_number": 5.29, "oxygen_bond_angstrom": 2.22, "share_of_its_oxygens_on_Si": 0.45, "share_of_its_oxygens_on_Hf": 0.58}}, "Si_O_Si_bridges": 41, "oxygens_on_one_Si": 14, "O_O_bonds": 0}, "structure_from_the_learned_potentials": {"cell_angstrom": [10.5, 10.5, 29.0], "elements": "Si O Si O Si O Si Si O O O Si O Si O O O Si O O O O Si O Si O O O O Si O O O O O O Si Si Si Si Si O O O O O Si O O O O O O O O O Si O O O Si Si O O O Si O Si O O Si Si O O Hf Hf O O Hf O Hf O O O O Hf Hf O Hf O Hf O O Hf O O O O O Hf O Hf O O O O Hf O O O O Hf O O Hf O O Hf Hf O O Hf O Hf Hf O Hf O O O Hf O O O Hf O O O O O O Hf Hf O O O O O O Lu O O Lu Lu O Lu Lu O Lu Lu O Lu O O", "tags": "01010000111111011111110110011001001011101000011110000010000101001101001012122112212112211222111221112121111122121111221112221212122122122212122211111111111111111111", "positions_angstrom": [[3.743, 9.258, 7.377], [4.491, 0.987, 10.803], [0.996, 9.025, 6.535], [0.375, 0.696, 12.761], [5.669, 6.847, 7.543], [3.729, 0.395, 7.59], [1.188, 6.043, 6.216], [9.689, 3.949, 5.984], [8.617, 0.81, 10.689], [3.471, 8.586, 15.272], [6.851, 1.12, 12.625], [8.646, 0.344, 9.14], [1.474, 7.166, 10.223], [2.918, 4.033, 12.705], [6.398, 7.084, 8.968], [0.891, 7.348, 16.419], [2.773, 4.632, 14.225], [7.801, 1.977, 11.551], [0.421, 4.734, 10.0], [8.709, 3.136, 12.055], [6.596, 2.703, 10.641], [1.9, 2.775, 12.383], [3.985, 4.706, 6.337], [2.372, 1.56, 14.473], [8.302, 10.452, 16.37], [5.349, 4.508, 5.412], [6.988, 3.467, 7.245], [7.931, 9.224, 13.05], [7.423, 4.193, 14.446], [10.188, 5.199, 8.65], [9.614, 4.097, 7.612], [10.429, 8.67, 12.442], [8.946, 6.193, 8.935], [3.477, 3.138, 6.576], [2.712, 5.095, 11.476], [4.702, 2.614, 8.657], [6.995, 10.357, 13.647], [5.002, 8.367, 14.75], [5.33, 2.019, 10.005], [4.295, 1.884, 7.273], [1.018, 1.974, 13.544], [2.595, 9.152, 6.228], [4.532, 5.652, 7.588], [8.241, 4.316, 5.279], [0.747, 9.041, 8.146], [4.417, 3.35, 12.789], [1.241, 5.734, 11.04], [8.386, 9.167, 8.986], [0.373, 5.745, 12.367], [8.18, 1.117, 6.241], [0.695, 7.567, 5.869], [9.844, 1.242, 8.25], [0.072, 10.287, 6.047], [0.232, 5.026, 5.398], [1.299, 9.753, 10.511], [2.716, 5.594, 5.812], [6.854, 4.629, 6.094], [5.634, 1.477, 6.46], [7.288, 1.22, 8.652], [5.42, 9.766, 13.777], [9.772, 1.103, 6.599], [8.922, 8.029, 12.523], [5.046, 8.304, 7.04], [3.22, 8.6, 8.77], [8.279, 7.565, 11.056], [8.01, 7.506, 9.445], [6.85, 6.189, 6.604], [1.693, 8.59, 9.44], [0.929, 5.877, 7.827], [10.278, 2.436, 5.8], [1.06, 9.829, 12.14], [7.044, 1.832, 7.156], [1.296, 6.327, 18.875], [3.105, 3.15, 21.708], [5.497, 1.464, 18.092], [1.856, 6.642, 23.294], [5.96, 4.896, 23.718], [4.058, 3.051, 18.055], [2.981, 10.062, 19.538], [0.71, 4.892, 23.721], [1.857, 3.144, 23.294], [4.302, 1.345, 19.97], [8.355, 3.143, 21.709], [1.121, 3.493, 19.012], [8.92, 9.029, 16.101], [9.768, 8.392, 22.19], [7.107, 3.144, 23.295], [6.698, 6.591, 17.953], [2.86, 2.948, 19.674], [0.712, 8.392, 23.715], [4.519, 8.396, 22.19], [5.634, 10.146, 21.905], [3.935, 4.909, 19.954], [3.082, 3.147, 16.043], [9.866, 10.114, 18.449], [0.712, 1.394, 23.717], [8.354, 6.647, 21.708], [1.751, 1.165, 19.688], [4.013, 6.879, 17.804], [5.642, 8.317, 18.02], [3.153, 4.897, 23.667], [8.086, 6.602, 19.552], [0.382, 6.64, 21.905], [4.608, 4.659, 16.032], [4.364, 8.378, 19.974], [9.633, 4.917, 15.99], [8.224, 10.215, 19.604], [9.496, 8.27, 20.083], [0.385, 3.144, 21.904], [3.103, 10.143, 21.707], [9.481, 1.525, 20.056], [9.769, 4.892, 22.191], [1.835, 9.683, 17.805], [1.779, 1.816, 16.954], [0.237, 1.537, 18.272], [9.358, 1.182, 16.543], [8.404, 1.398, 23.666], [1.856, 10.142, 23.292], [0.406, 8.276, 18.438], [1.783, 8.465, 19.968], [4.414, 10.135, 17.961], [9.77, 1.395, 22.191], [5.961, 1.394, 23.72], [7.105, 6.645, 23.293], [8.074, 3.201, 19.583], [3.154, 8.394, 23.665], [3.029, 6.779, 19.647], [3.153, 1.396, 23.66], [7.03, 8.554, 19.503], [8.401, 4.895, 23.663], [4.519, 4.895, 22.191], [9.437, 4.949, 19.97], [8.404, 8.395, 23.667], [8.353, 10.146, 21.709], [0.167, 4.945, 17.886], [5.633, 3.145, 21.906], [3.104, 6.645, 21.708], [5.962, 8.397, 23.717], [6.78, 3.086, 17.608], [0.38, 10.143, 21.905], [9.392, 6.74, 17.98], [4.521, 1.394, 22.189], [7.107, 10.144, 23.296], [5.633, 6.646, 21.903], [5.966, 8.484, 16.033], [10.449, 2.888, 14.293], [8.835, 6.855, 13.634], [7.173, 10.457, 17.6], [9.406, 3.219, 17.995], [9.403, 4.597, 13.385], [1.909, 4.65, 16.777], [5.08, 6.92, 14.052], [9.383, 7.06, 15.757], [5.488, 4.838, 14.143], [2.553, 9.864, 12.756], [5.41, 4.88, 18.109], [2.915, 0.005, 16.195], [6.884, 4.816, 19.763], [8.434, 3.113, 16.021], [3.95, 0.915, 12.864], [4.49, 1.539, 16.099], [2.774, 6.436, 15.898], [7.466, 0.51, 15.041], [6.948, 1.418, 19.638]]}, "structure_after_r2SCAN": {"cell_angstrom": [10.5, 10.5, 29.0], "elements": "Si O Si O Si O Si Si O O O Si O Si O O O Si O O O O Si O Si O O O O Si O O O O O O Si Si Si Si Si O O O O O Si O O O O O O O O O Si O O O Si Si O O O Si O Si O O Si Si O O Hf Hf O O Hf O Hf O O O O Hf Hf O Hf O Hf O O Hf O O O O O Hf O Hf O O O O Hf O O O O Hf O O Hf O O Hf Hf O O Hf O Hf Hf O Hf O O O Hf O O O Hf O O O O O O Hf Hf O O O O O O Lu O O Lu Lu O Lu Lu O Lu Lu O Lu O O", "tags": "01010000111111011111110110011001001011101000011110000010000101001101001012122112212112211222111221112121111122121111221112221212122122122212122211111111111111111111", "positions_angstrom": [[3.743, 9.258, 7.377], [4.412, 0.824, 10.69], [0.996, 9.025, 6.535], [0.443, 0.663, 12.499], [5.669, 6.847, 7.543], [3.729, 0.395, 7.59], [1.188, 6.043, 6.216], [9.689, 3.949, 5.984], [8.574, 0.641, 10.636], [3.853, 8.058, 14.888], [6.852, 1.094, 12.51], [8.606, 0.308, 9.056], [1.371, 7.212, 10.129], [2.92, 3.964, 12.125], [6.398, 7.084, 8.968], [1.165, 7.036, 15.957], [3.245, 4.462, 13.67], [7.762, 1.904, 11.336], [0.367, 4.759, 10.02], [8.788, 3.06, 11.62], [6.52, 2.657, 10.57], [1.496, 3.112, 11.951], [3.985, 4.706, 6.337], [2.409, 1.814, 13.871], [8.577, 10.178, 15.96], [5.349, 4.508, 5.412], [6.988, 3.467, 7.245], [8.115, 9.236, 12.86], [7.529, 3.87, 14.007], [10.188, 5.199, 8.65], [9.614, 4.097, 7.612], [10.524, 8.56, 12.405], [8.946, 6.193, 8.935], [3.477, 3.138, 6.576], [2.804, 5.199, 11.064], [4.702, 2.614, 8.657], [7.07, 10.263, 13.416], [5.375, 7.987, 14.317], [4.995, 2.234, 10.224], [4.295, 1.884, 7.273], [0.964, 2.063, 13.118], [2.595, 9.152, 6.228], [4.532, 5.652, 7.588], [8.241, 4.316, 5.279], [0.747, 9.041, 8.146], [4.342, 3.098, 11.775], [1.273, 5.8, 10.931], [8.378, 9.136, 8.834], [0.59, 5.77, 12.365], [8.18, 1.117, 6.241], [0.695, 7.567, 5.869], [9.844, 1.242, 8.25], [0.072, 10.287, 6.047], [0.232, 5.026, 5.398], [1.505, 9.718, 10.577], [2.716, 5.594, 5.812], [6.854, 4.629, 6.094], [5.634, 1.477, 6.46], [7.288, 1.22, 8.652], [5.604, 9.459, 13.441], [9.772, 1.103, 6.599], [8.993, 7.974, 12.37], [5.046, 8.304, 7.04], [3.22, 8.6, 8.77], [8.339, 7.586, 10.93], [8.017, 7.52, 9.348], [6.85, 6.189, 6.604], [1.717, 8.618, 9.419], [0.929, 5.877, 7.827], [10.278, 2.436, 5.8], [1.123, 9.736, 12.166], [7.044, 1.832, 7.156], [1.625, 5.92, 18.365], [3.414, 2.755, 21.225], [5.913, 1.022, 17.838], [2.165, 6.247, 22.812], [6.269, 4.502, 23.235], [4.344, 2.505, 17.5], [3.317, 9.666, 19.02], [1.019, 4.498, 23.238], [2.166, 2.749, 22.812], [4.625, 0.945, 19.534], [8.664, 2.749, 21.226], [1.458, 3.092, 18.467], [9.185, 8.795, 15.564], [10.077, 7.997, 21.707], [7.416, 2.75, 22.812], [6.983, 6.174, 17.47], [3.18, 2.539, 19.163], [1.021, 7.998, 23.232], [4.828, 8.001, 21.707], [5.943, 9.751, 21.422], [4.239, 4.478, 19.424], [3.304, 2.739, 15.549], [10.249, 9.727, 17.97], [1.021, 1.0, 23.234], [8.663, 6.253, 21.225], [2.088, 0.764, 19.155], [4.306, 6.453, 17.326], [5.914, 7.884, 17.552], [3.462, 4.503, 23.184], [8.356, 6.219, 19.086], [0.691, 6.246, 21.422], [4.848, 4.243, 15.558], [4.682, 7.98, 19.463], [9.74, 4.675, 15.596], [8.614, 9.773, 19.144], [9.792, 7.928, 19.625], [0.694, 2.75, 21.421], [3.412, 9.749, 21.224], [9.799, 1.138, 19.559], [10.078, 4.498, 21.708], [2.229, 9.195, 17.317], [2.064, 1.307, 16.42], [0.546, 1.191, 17.768], [9.68, 0.853, 16.104], [8.713, 1.003, 23.183], [2.164, 9.748, 22.809], [0.756, 7.896, 18.001], [2.116, 8.065, 19.518], [4.771, 9.821, 17.421], [10.078, 1.0, 21.708], [6.27, 1.0, 23.237], [7.414, 6.25, 22.81], [8.394, 2.822, 19.119], [3.463, 8.0, 23.182], [3.337, 6.369, 19.165], [3.462, 1.002, 23.177], [7.335, 8.15, 19.006], [8.71, 4.501, 23.18], [4.828, 4.501, 21.708], [9.753, 4.565, 19.484], [8.713, 8.0, 23.184], [8.662, 9.751, 21.226], [0.399, 4.579, 17.403], [5.942, 2.75, 21.423], [3.413, 6.25, 21.225], [6.271, 8.003, 23.234], [7.069, 2.654, 17.224], [0.689, 9.749, 21.422], [9.685, 6.436, 17.562], [4.83, 1.0, 21.706], [7.416, 9.75, 22.813], [5.942, 6.252, 21.42], [6.342, 8.14, 15.598], [10.271, 2.712, 13.973], [8.806, 6.697, 13.344], [7.555, 10.126, 17.272], [9.689, 2.864, 17.507], [9.422, 4.503, 12.973], [2.043, 4.23, 16.176], [5.555, 6.603, 13.542], [9.625, 6.806, 15.364], [5.595, 4.494, 13.591], [2.478, 9.715, 13.07], [5.69, 4.453, 17.598], [3.065, -0.503, 15.566], [7.188, 4.433, 19.293], [8.689, 2.772, 15.487], [4.091, 0.719, 12.784], [4.515, 1.104, 15.043], [2.996, 6.049, 15.426], [7.555, 0.376, 14.835], [7.256, 1.028, 19.331]]}, "run_times": ["melt and quench of 2 cells with the learned potential PET-MAD, 64 runs (164 atoms): 2,737 to 4,659 s each on 4 vCPUs (AMD EPYC, Intel Xeon).", "r²SCAN relaxation, 128 runs (164 atoms): 130 to 1,307 s each on 16 vCPUs (AMD EPYC, Intel Xeon).", "HSE06 single point, 4 runs (164 atoms): 473 to 563 s each on 16 vCPUs (AMD EPYC)."]}